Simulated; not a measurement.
{"formula": "PbFe(TeO3)2", "space_group": "C2/c", "property": "refractive index and optical absorption", "method": {"name": "r²SCAN+U+rVV10 by independent particles, moved to HSE06's gap, without excitons, local fields, phonons or spin–orbit coupling", "program": "dft", "known_error": "We have no test on magnets, and in our tests on 54 other crystals with direct gaps over 1.2 eV, it missed the refractive index measured below the gap by 3% on average."}, "notes": ["In a magnet one shift for all transitions is crude, and those within an ion's own shell, which colour many such crystals, are missing. If p, d or f levels of Pb and Te form a band edge, spin–orbit coupling mixes them, which can brighten a weak or forbidden transition, though not one that parity forbids, and can shrink the spread between polarisations.", "Spin–orbit coupling, which is left out, narrows the band gap by an estimated 0.05 eV, and may move the onsets by as much.", "The onsets share the error of HSE06's gap. In our tests on 44 magnetic insulators of 3d metals, HSE06 missed the measured gap, mostly an edge of absorption, by 0.7 eV on average, and was usually too wide.", "The remaining notes are on the crystal's structure and ground state.", "In our tests on oxides, the gap in r²SCAN with a U missed measured ones by 0.5 eV on average, and was about as often too wide as too narrow.", "r²SCAN+U+rVV10 can choose the wrong magnetic order, or give one to a crystal that really has none."], "caution": "The crystal's structure or ground state is in some doubt; see the notes after the results.", "values": {"refractive_index_at_long_wavelengths": 2.11, "electronic_permittivity": 4.45, "refractive_index_at_589_nm": 2.2, "refractive_index_at_589_nm_by_polarisation": {"at 34° from a": 2.15, "along b": 2.22, "at 42° from c": 2.24}, "birefringence_at_long_wavelengths": 0.087, "birefringence_at_589_nm": 0.09, "abbe_number": null, "onset_of_direct_absorption_at_1_per_μm_eV": 2.7, "onset_above_band_gap_eV": 0.33, "onset_of_direct_absorption_at_10_per_μm_eV": 4.06, "direct_absorption_at_589_nm_per_μm": 0, "efficiency_of_an_ideal_solar_cell_0.5_μm_thick_by_direct_absorption_percent": 7.3}, "structure": {"cell": {"a": 9.29, "b": 12.361, "c": 5.969, "beta": 97.62}, "sites": [["Pb", "4e", 0, 0.1228, 0.25], ["Fe", "4e", 0, 0.736, 0.25], ["Te", "8f", 0.205, 0.4009, 0.2294], ["O", "8f", 0.1016, 0.2911, 0.0518], ["O", "8f", 0.1553, 0.1879, 0.61], ["O", "8f", 0.1768, 0.0423, -0.0271]], "relaxed_in": "r²SCAN+U+rVV10 (U = 2.5 eV on Fe)", "starting_structure": "a calculated one from the Alexandria database"}, "ground_state": {"method": "r²SCAN+U+rVV10", "program": "dft", "energy_above_hull_meV_per_atom": 107, "magnetic_order": "ferromagnetic", "kind_of_order_is_decided_in_this_method": false}, "notes_on_the_results": {"notes": ["Every transition is moved up by 0.51 eV, which makes the least direct gap 2.43 eV, as in HSE06. The band gap in HSE06 is 2.37 eV, and without phonons nothing is absorbed between the two.", "The transition across r²SCAN+U+rVV10's least direct gap, at Γ, is weak: its Kane energy 2|p|²/m is 0.02 eV, as a mean over polarisations. The first transition at that point whose mean Kane energy is 1 eV or more lies 1.60 eV higher.", "Some polarisation reaches 1 per μm at 2.67 eV, and at 3.43 eV all of them do, a spread of 0.75 eV. The first polarisation lies along b and the last at 10° from a, 90° apart.", "Up to 9 eV, the mean ε₂, smoothed by 0.1 eV, has a peak of 5.8 at 6.6 eV.", "The mean index rises by 0.0960 from 656 to 486 nm, for an Abbe number of 12.6, which doesn't count, since the crystal absorbs at or near those wavelengths.", "Sunlight (AM1.5G) offers 7.9 mA/cm² above the band gap of 2.37 eV, of which a film 500 nm thick on a mirror, with no reflection at its front, absorbs 3.8 by direct transitions. With only the radiative loss of a perfect absorber with that gap, a film's efficiency would be 7.3%.", "The remaining notes are on the crystal's structure and ground state.", "The crystal's strongest bonds, judged by their lengths, formed layers before its relaxation, and now form a three-dimensional network.", "The magnetic order is undecided, since the lowest states are too close to rank with confidence.", "The gap depends on the order: in r²SCAN+U+rVV10 and on the same k-points, another state, with opposed spins and no net moment, has a gap that is 0.05 eV wider."]}, "run_times": {"this_property": ["HSE06 single point with band energies (20 atoms, 24 k-points, bands at 6 k-points, spin-polarised): 2.0 min on 16 vCPUs (Intel Xeon).", "r²SCAN+U+rVV10 single point with independent-particle optics (20 atoms, 120 k-points, 60-point k-mesh for the optics, 181 bands, k·p interpolation between the k-points, spin-polarised): 37 s on 16 vCPUs (AMD EPYC).", "r²SCAN+U+rVV10 single point with independent-particle optics (20 atoms, 120 k-points, 1 k-point for the optics, 41 empty bands, spin-polarised): 1.8 min on 16 vCPUs (Intel Xeon).", "Together these used 70 vCPU-minutes."]}}